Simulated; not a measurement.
{"formula": "GeS2", "space_group": "P2_1/c", "property": "the gap and the moments in a hybrid functional", "method": {"name": "a hybrid functional, starting from the crystal as relaxed in r²SCAN+rVV10", "program": "dft", "settings": {"hybrid": "r2SCAN0"}, "run_in": "r²SCAN0", "as_run": ["The DFT code calculated the crystal as relaxed in r²SCAN+rVV10, with no atom moved, in r²SCAN0, which has 25% exact exchange at every range, with the rest of exchange and correlation from r²SCAN."], "in_general": "Bands and any moments are made self-consistent in the hybrid from the ground state's magnetic order, with atoms held and without spin–orbit coupling. The less a crystal screens, the more exact exchange it needs. In our tests against 125 nonmagnetic solids' measured gaps, HSE06 was mostly nearer where PBE0 gave under 5 eV, which averaged 0.5 too wide. PBE0 was nearer above. Beyond 6.5 eV both fell short. The DFT code gives the levels and the moments, and our own scripts find the band edges among them."}, "notes": ["The DFT code calculated the crystal as relaxed in r²SCAN+rVV10, with no atom moved, in r²SCAN0, which has 25% exact exchange at every range, with the rest of exchange and correlation from r²SCAN."], "structure": {"cell": {"a": 6.719, "b": 16.122, "c": 11.445, "beta": 90.79}, "sites": [["Ge", "4e", 0.1576, 0.1527, 0.279], ["Ge", "4e", 0.1734, 0.6925, 0.7761], ["Ge", "4e", 0.329, 0.1516, 0.7208], ["Ge", "4e", 0.3399, 0.5026, 0.7045], ["S", "4e", 0.0731, 0.1691, 0.5998], ["S", "4e", 0.1686, 0.6772, 0.2133], ["S", "4e", 0.1763, 0.6091, 0.622], ["S", "4e", 0.2213, 0.0364, 0.3779], ["S", "4e", 0.2727, 0.1129, 0.1053], ["S", "4e", 0.3293, 0.2442, 0.8633], ["S", "4e", 0.3332, 0.0257, 0.8006], ["S", "4e", 0.4202, 0.6677, 0.9019]], "relaxed_in": "r²SCAN+rVV10", "starting_structure": "a measured one from the Crystallography Open Database"}, "values": {"band_gap_by_r²SCAN0_in_eV": 4.42}, "notes_on_the_results": {"notes": ["Band gap (r²SCAN0): 4.42 eV, direct, at Γ. r²SCAN+rVV10's own gap is 2.72 eV, and direct."]}, "run_times": {"this_calculation": ["r²SCAN0 single point with band energies (48 atoms, 4 k-points, bands at 8 k-points): 89 s on 32 vCPUs (AMD EPYC)."]}}